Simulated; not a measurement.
{"fragment": "CH3N(CH)CH3", "formula": "C3H7N", "face": "Rh(111)", "about": "Part of a network of reactions for the thermal atomic layer deposition of Rh on itself. The slab was cut from the crystal at rev-vdW-DF2's lattice (a = 3.811 Å), and is 6.6 Å thick, with its lowest 50% of atoms held. In rev-vdW-DF2's tests of this slab with Cl, CO and an adatom, a finer k-mesh than the energies' moved an energy of adsorption by up to 0.01 eV (0.6%), a wider cell (where the site was the same) by 0.04 eV (2.1%), and more held layers by 0.06 eV (3.0%), where the percentages are of those energies' mean size. The clean slab has no moment in rev-vdW-DF2, but r²SCAN+rVV10 has a magnetic state that is 3 meV an atom lower, which isn't used.", "method": "Plane-wave PAW DFT. rev-vdW-DF2 made the structures and vibrations, from starts that learned potentials proposed, and r²SCAN+rVV10, optB88-vdW and RPBE are single points on those structures. optB88-vdW is close kin to rev-vdW-DF2, so their agreement shows little, and RPBE has no dispersion, so it binds large fragments too weakly. A star marks what is adsorbed. Each fragment is alone in its cell on a clean face, where a film that grows is crowded and rough. Energies are electronic, with no zero-point energy unless they say so. The slab is Rh64, with its lowest 32 atoms held, in a cell of 1.01 nm² by 25 Å, with a dipole correction. Its k-mesh is 2×2 shifted for structures and 3×3 shifted for energies, which are extrapolated from a Gaussian smearing of 0.2 eV. Each energy had a search for lower electronic states. rev-vdW-DF2's also tested for a magnet, and the other methods have spin only where it found one. Free molecules and solids were relaxed in rev-vdW-DF2 too, in cells and meshes of their own, and each method has one cutoff for them and the slab. Atoms count as bonded within 1.22 times the sum of their covalent radii plus 0.1 Å, and hollows of different stacking aren't told apart. Wavenumbers are with the slab held still, so by the reduced mass the stretch of a bond to one of its atoms is too low, by up to about half where that atom is much the lighter.", "search": "The learned potential PET-MAD relaxed 112 starts, which were made by docking it at random sites. It then tried 64 changes to the lowest. Another learned potential relaxed 144 more starts. DFT relaxed 2 of the proposed structures.", "known_errors": ["Against 9 binding energies of H, O and small molecules on Ru, Rh and Ir, derived from measurements, the mean absolute error was 0.33 eV (29% of the mean size) in rev-vdW-DF2, 0.49 (43%) in r²SCAN+rVV10, 0.33 (29%) in optB88-vdW and 0.29 (25%) in RPBE. In rev-vdW-DF2, all of them were too strong. RPBE's error is mostly that of NH₃ and two alkanes, which it binds too weakly or not at all. In rev-vdW-DF2, 7 differences between them of over 0.2 eV (0.61 on average) were 25% off, and 100% had the right sign. So rev-vdW-DF2 missed our pass mark (0.2 eV and 25%, with differences under 50% off and 85% right in sign). Trends between faces are barely tested. No measured case had a halogen, a precursor or a large ligand, or was on Mo or a compound.", "A random 75 early fragments were searched again, about three times as hard and from another seed. In rev-vdW-DF2 that found a state over 0.1 eV lower (3% of a mean formation energy) in 6 of them, by at most 0.8 eV. The larger ones among them had had about 50 to 65 starts on PET-MAD, where later ones have 112."], "first_starts_that_became_something_else_on_PET-MAD": {"CH3N(C)CH3* + H*": 2}, "formation_energy_eV": {"reaction": "3 CH4(g) + NH3(g) → CH3N(CH)CH3* + 4 H2(g)", "rev-vdW-DF2": 1.97, "r²SCAN+rVV10": 2.14, "optB88-vdW": 1.97, "RPBE": 3.71, "range": "1.74 eV, 71% of their mean size (0.17 eV without RPBE)", "signs": "agree"}, "in_rev-vdW-DF2": {"bonded": "C to 2 Rh; N to 1 Rh", "bonds_to_the_slab_Å": {"C1–Rh(s)": [2.04, 2.04], "N3–Rh(s)": [2.14]}, "own_bonds_Å": {"C1–N3": 1.47, "N3–C4": 1.48, "N3–C8": 1.48}, "bader_charge_e": -0.1, "bader_charges_e": {"C1": 0.04, "N3": -0.91, "C4": 0.28, "C8": 0.28}, "work_function_eV": {"clean": 5.43, "with_it": 4.39}, "d_band_centre_of_the_bonded_atoms_when_clean_eV": -1.77, "largest_move_of_a_slab_atom_Å": 0.11, "wavenumbers_cm-1": "101 127 169 224 235 280 282 376 469 516 585 660 804 927 976 1066 1106 1121 1177 1206 1364 1391 1401 1412 1423 1432 2875 2891 2894 2956 2959 3025 3028", "poses_and_their_eV_above_it_on_the_structures_mesh": [["C to 2 Rh; N to 1 Rh", 0.0], ["C to 1 Rh", 0.43]], "structure_Å": "C1 0.00 0.00 1.61; H2 -0.01 -0.74 2.44; N3 0.00 1.39 2.11; C4 1.21 1.72 2.91; H5 2.11 1.45 2.34; H6 1.19 1.15 3.85; H7 1.21 2.80 3.12; C8 -1.20 1.72 2.91; H9 -1.18 1.14 3.86; H10 -1.21 2.79 3.13; H11 -2.11 1.45 2.35; Rh(s) -1.34 -0.31 0.11; Rh(s) 1.34 -0.31 0.11; Rh(s) 0.00 2.08 0.08"}, "run_times": ["a search for a fragment's poses with the learned potential PET-MAD (75 atoms): 375 s on 16 vCPUs (AMD EPYC).", "relaxations with a learned potential, and not DFT (75 atoms): 24 s on one shared H100.", "rev-vdW-DF2 relaxation of a slab, 3 runs (64 to 75 atoms): 27 to 286 s each on 16 vCPUs (AMD EPYC, Intel Xeon).", "rev-vdW-DF2 single point on a slab, with a search for lower electronic states, 3 runs (64 to 75 atoms): 18 to 340 s each on 16 vCPUs (AMD EPYC).", "r²SCAN+rVV10 single point on a slab, with a search for lower electronic states, 2 runs (64 to 75 atoms): 101 to 252 s each on 16 vCPUs (AMD EPYC).", "optB88-vdW single point on a slab, with a search for lower electronic states, 2 runs (64 to 75 atoms): 40 to 166 s each on 16 vCPUs (AMD EPYC, Intel Xeon).", "RPBE single point on a slab, with a search for lower electronic states, 2 runs (64 to 75 atoms): 29 to 141 s each on 16 vCPUs (AMD EPYC, Intel Xeon).", "rev-vdW-DF2 force constants of an adsorbate by finite differences in the DFT code, 2 runs (75 atoms): 404 to 605 s each on 16 vCPUs (AMD EPYC)."]}